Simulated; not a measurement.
{"formula": "CaY2Mg3", "space_group": "P4/mmm", "property": "relaxed structure and formation energy", "method": {"name": "r²SCAN", "program": "dft", "known_error": "On alloys and other crystals with few anions or none in our tests, it missed measured formation enthalpies by 0.05 eV per atom and volumes by 1.5% on average. Its competing phases and elements may have used any of our builds. Put on one zero, their energies agreed within 0.13 meV per atom in nine of ten, but about one magnetic run in fifty ended in another state."}, "notes": ["A learned potential took the relaxation's first steps, and DFT finished it. No distortion of lower symmetry was looked for, except any that an order of spins or orbitals brings, so the crystal may be unstable against one.", "The hull is built from a list of measured and predicted phases of these elements, in the same method. Most of those were relaxed by a learned potential and then loosely by DFT, which in a few left the potential's cell as it was.", "In our tests the cohesive energies of 22 transition metals missed by 0.4 eV per atom on average, and a compound carries its elements' errors in proportion.", "The states at the Fermi level are averaged over about 0.1 eV.", "A label such as Mg1 counts that element's sites, in the structure's order.", "The formation energy is relative to fcc Ca, hcp Y (ferromagnetic in r²SCAN, unlike the real metal; the moments lower that metal by about 40 meV per Y atom) and hcp Mg.", "Our list of phases has no other structure of this formula, so none was compared."], "structure": {"cell": {"a": 3.852, "c": 11.681}, "sites": [["Ca", "1a", 0, 0, 0], ["Y", "2g", 0, 0, 0.3414], ["Mg", "1d", 0.5, 0.5, 0.5], ["Mg", "2h", 0.5, 0.5, 0.1788]], "relaxed_in": "r²SCAN", "before_relaxation": {"source": "a calculated one from the Alexandria database", "space_group": "P4/mmm", "cell": {"a": 3.839, "c": 11.669}, "sites": [["Ca", "1a", 0, 0, 0], ["Y", "2g", 0, 0, 0.3423], ["Mg", "1d", 0.5, 0.5, 0.5], ["Mg", "2h", 0.5, 0.5, 0.1796]]}}, "values": {"formation_energy_eV_per_atom": -0.101, "energy_above_hull_meV_per_atom": 7, "cohesive_energy_eV_per_atom": 2.68, "band_gap_eV": 0.0, "states_at_fermi_level_per_eV_per_atom": 0.88, "unenhanced_sommerfeld_coefficient_mJ_per_K2_per_mol_of_atoms": 2.08, "density_g_per_cm3": 2.79, "volume_Å3_per_atom": 28.88, "magnetic_order": "none", "dimensions_of_bonding": 3, "is_polar": false, "nearest_neighbours_Å": {"Y–Mg": 3.29, "Ca–Mg": 3.43}, "neighbours": {"Ca": "8 Mg at 3.43 Å, 4 Ca at 3.85 Å and 2 Y at 3.99 Å", "Y": "8 Mg (4 at 3.29 and 4 at 3.32 Å), 5 Y (1 at 3.71 and 4 at 3.85 Å) and 1 Ca at 3.99 Å", "Mg1": "8 Y at 3.29 Å", "Mg2": "4 Y at 3.32 Å and 4 Ca at 3.43 Å"}, "shortest_distances_of_other_pairs_Å": {"Mg–Mg": 3.75}, "lowest_mixture_of_other_formulas": [{"formula": "YMg", "space_group": "Pm-3m", "share_of_atoms": 0.667, "formation_energy_eV_per_atom": -0.112, "structure_is_from": "the Materials Project"}, {"formula": "CaMg2", "space_group": "P6_3/mmc", "share_of_atoms": 0.25, "formation_energy_eV_per_atom": -0.131, "structure_is_from": "the Materials Project"}, {"formula": "Ca", "share_of_atoms": 0.083}], "energy_above_that_mixture_meV_per_atom": 7}, "notes_on_the_results": {"notes": ["The relaxed crystal is itself among the listed phases, one from Alexandria.", "No lower state came from starting with parallel or opposed spins. The relaxation ended with a net 0.13 μB in its cell of 6 atoms, which counts as only a trace, so the final run had no spin."]}, "run_times": {"relaxation_and_ground_state": ["The learned potential PET-MAD, first guess at the structure, which DFT may not use (6 atoms): 11 s on 4 vCPUs (AMD EPYC).", "r²SCAN single point, 13 runs: from 6 s (6 atoms, 243 k-points, light settings) to 20 s (12 atoms, 98 k-points, spin-polarised, light settings) on 4 vCPUs (AMD EPYC), summing to 2.5 min.", "r²SCAN single point (12 atoms, 128 k-points, spin-polarised, light settings): 8 s on 16 vCPUs (AMD EPYC).", "r²SCAN relaxation, 2 runs (6 atoms, 256 k-points, spin-polarised, 4 steps): 11 to 14 s each on 16 vCPUs (AMD EPYC).", "r²SCAN single point with band energies (6 atoms, 256 k-points, bands at 126 k-points): 13 s on 4 vCPUs (AMD EPYC).", "Together these used 20 vCPU-minutes."]}}